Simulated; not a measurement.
{"formula": "LiCrO2", "space_group": "R-3m", "property": "infrared spectrum", "method": {"name": "r²SCAN+U (U = 1 eV on Cr), from the harmonic vibrations at Γ and the Born charges, with those charges from Berry phases, and with the electronic permittivity in HSE06", "program": "dft", "known_error": "In our tests of r²SCAN on 200 measured infrared and Raman lines of 41 crystals, half of the frequencies were within 1.6% and nine in ten within 7%, soft ones worst, but no intensity was compared with a measurement; none of those tests was on a magnet."}, "notes": ["In our tests HSE06's electronic permittivity was 5% below the measured one in MnO, and 7 to 25% below PBEsol+U's in four oxides.", "By symmetry, the optical modes are A1g + Eg, seen in Raman spectra alone; and 2A2u + 2Eu, seen in infrared spectra alone.", "The magnetic order has less symmetry than the atoms, and the modes are averaged over its domains, so any splitting that it causes is left out.", "The lines are at their harmonic, transverse frequencies. Stability away from Γ wasn't calculated. Intensities are areas, averaged over directions and for a mole of the formula as it's written. A relative one has the largest as 100, and is null where symmetry forbids the line. Brackets give the direction of the field that is absorbed. Only the main shares of the kinetic energy are given.", "The remaining notes are on the crystal's structure and ground state.", "In our tests on oxides, the gap in r²SCAN with a U missed measured ones by 0.5 eV on average, and was about as often too wide as too narrow.", "r²SCAN+U can choose the wrong magnetic order, or give one to a crystal that really has none."], "caution": "The crystal's structure or ground state is in some doubt; see the notes after the results.", "structure": {"cell": {"a": 2.9, "c": 14.382}, "sites": [["Li", "3a", 0, 0, 0], ["Cr", "3b", 0, 0, 0.5], ["O", "6c", 0, 0, 0.2424]], "relaxed_in": "r²SCAN+U (U = 1 eV on Cr)", "starting_structure": "a measured one from the Crystallography Open Database"}, "values": {"infrared_active_lines": 4, "strongest_line_cm-1": 467, "its_intensity_km_per_mol": 1758, "total_intensity_km_per_mol": 2753, "highest_polar_longitudinal_frequency_cm-1": 726, "lines": [{"frequency_cm-1": 225, "symmetry": "Eu (⊥ c)", "relative_intensity": 18, "raman_active": false, "kinetic_energy": "Li 92%", "motion": "stretches Li–O"}, {"frequency_cm-1": 395, "symmetry": "A2u (∥ c)", "relative_intensity": 36, "raman_active": false, "kinetic_energy": "Li 76%, O 23%", "motion": "stretches Li–O"}, {"frequency_cm-1": 454, "symmetry": "Eg", "relative_intensity": null, "raman_active": true, "kinetic_energy": "O 100%", "motion": "stretches Cr–O"}, {"frequency_cm-1": 467, "symmetry": "Eu (⊥ c)", "relative_intensity": 100, "raman_active": false, "kinetic_energy": "O 63%, Cr 37%", "motion": "stretches Cr–O"}, {"frequency_cm-1": 589, "symmetry": "A1g", "relative_intensity": null, "raman_active": true, "kinetic_energy": "O 100%"}, {"frequency_cm-1": 597, "symmetry": "A2u (∥ c)", "relative_intensity": 3, "raman_active": false, "kinetic_energy": "Cr 42%, O 42%, Li 16%", "motion": "stretches Cr–O"}]}, "ground_state": {"method": "r²SCAN+U", "program": "dft", "energy_above_hull_meV_per_atom": 0, "magnetic_order": "antiferromagnetic"}, "notes_on_the_results": {"notes": ["Only a few kinds of bond are examined in naming a mode's motion, so it may also stretch others. The measured lines, matched by symmetry and order, are as quoted by Ponosov et al. (arXiv:2407.08426).", "The Born charges, as means over directions and each element's atoms, are 1.26 for Li, 2.83 for Cr and −2.04 for O. A line's dipole needn't follow from the mean Born charges, since their principal values run from 1.51 to 3.49 for Cr and from −2.29 to −1.55 for O.", "The remaining notes are on the crystal's structure and ground state.", "A non-collinear magnetic order, of which none was calculated, is likely to be lower.", "In its magnetic order, a distortion strains the crystal by up to 0.3% and shifts atoms by up to 0.02 Å, which is averaged out in the structure that is given."]}, "run_times": {"this_property": ["r²SCAN+U finite-difference Γ-point phonons with their ground state (16 atoms, 60 k-points, spin-polarised): 1.7 min on 16 vCPUs (Intel Xeon).", "r²SCAN+U single point with Berry-phase polarisation (16 atoms, 100 k-points, spin-polarised): 41 s on 4 vCPUs (Intel Xeon).", "r²SCAN+U single point with Berry-phase polarisation, 12 runs (16 atoms, 100 k-points, spin-polarised): 12 to 24 s each on 16 vCPUs (Intel Xeon), summing to 3.4 min.", "HSE06 single point (16 atoms, 16 k-points, spin-polarised): 16 s on 16 vCPUs (Intel Xeon).", "HSE06 DFPT permittivity and Born charges with their ground state (16 atoms, 16 k-points, further k-points of its own for the field's response, spin-polarised): 3.0 min on 16 vCPUs (Intel Xeon).", "Together these used 2.3 vCPU-hours."]}}